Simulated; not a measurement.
{"formula": "Zr3CoAl3Sn2", "space_group": "P-62m", "property": "Mössbauer parameters", "of": {"nucleus": "119Sn"}, "method": {"name": "r²SCAN", "program": "dft", "known_error": "In our tests its isomer shifts missed 27 measured ones by 0.12 mm/s on average, and its splittings were typically a quarter off, and too large for tin(II)."}, "notes": ["The parameters are for atoms at rest. Velocities are for the γ ray of 23.87 keV. The splitting has the sign of eQVzz, for the excited level's tabulated quadrupole moment Q of −132 mb (Stone, IAEA, INDC(NDS)-0833, 2021).", "The hyperfine field rests on the calculated magnetic order, leaves out its orbital and dipolar parts, and isn't given as a value. At Sb in Pd₂MnSb it was 15% too large (Phys. Rev. C 13, OSTI 7362589).", "The isomer shift is against CaSnO₃ or SnO₂, from the density at the nucleus by a straight line that is fitted to the measured shifts of 27 sites. How well it ranks similar crystals hasn't been tested.", "Spin–orbit coupling is left out, which can move the gradients at and beside Sn. In our tests it moved some heavy elements' by next to nothing, and Bi's in Bi₂Se₃ by over half.", "The gradients are those of the magnetic state, whose order, uneven filling of the orbitals or slight distortion can give a site a gradient or an asymmetry that the structure's symmetry forbids.", "The remaining notes are on the crystal's structure and ground state.", "r²SCAN puts the magnetic metals Cr, Fe and Co too low in energy beside many of their compounds, so one that has been made can seem unstable, most of all where that element is among its competing phases.", "r²SCAN can give a metal moments that are too large, or that the real one lacks, and can choose the wrong order."], "structure": {"cell": {"a": 7.021, "c": 3.997}, "sites": [["Zr", "3f", 0.3693, 0, 0], ["Co", "1a", 0, 0, 0], ["Al", "3g", 0.7763, 0, 0.5], ["Sn", "2d", "1/3", "2/3", 0.5]], "relaxed_in": "r²SCAN", "starting_structure": "a calculated one from the Alexandria database"}, "values": {"sites": {"Sn": {"isomer_shift_mm_per_s": 1.61, "quadrupole_splitting_mm_per_s": 0.64, "Vzz_1e21_V_per_m2": -7.73, "asymmetry": 0, "Vzz_axis": "along c", "contact_hyperfine_field_T": null}}}, "ground_state": {"method": "r²SCAN", "program": "dft", "energy_above_hull_meV_per_atom": 78, "magnetic_order": "ferromagnetic"}, "notes_on_the_results": {"notes": ["At Sn the calculation gives a contact hyperfine field of −2.9 T, counted as positive along the crystal's net spin moment.", "By Löwdin's projections, Sn's valence shell holds 1.21 s and 3.07 p electrons, of which the p orbital along the axis of Vzz holds 1.11 electrons, and the two across it 0.98 each on average. These counts move charge from anions to cations, so they compare only between sites with like neighbours, and to about 0.03 electron. In our tests an imbalance of under 0.2 electron followed the gradient poorly. In a few test crystals an s electron was worth about +3.6 mm/s of shift, and a p electron −0.4."]}, "run_times": {"this_property": ["r²SCAN single point with electric field gradients, 2 runs (9 atoms, spin-polarised): 35 s (1,296 k-points) and 78 s (3,024 k-points) on 16 vCPUs (Intel Xeon).", "r²SCAN single point (9 atoms, 624 k-points, spin-polarised): 1.7 min on 4 vCPUs (Intel Xeon).", "Together these used 37 vCPU-minutes."]}}